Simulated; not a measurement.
{"formula": "Ca2Ru2B2C", "space_group": "C2/m", "property": "Bader charges", "method": {"name": "r²SCAN, with Bader's analysis of the density", "program": "our DFT code", "known_error": "In our tests on over 100 crystals, our DFT code's and VASP's mean charges of an element differed by 0.01 e in the median, and by about 0.3 e at most, in perchlorates, where our DFT code's match a calculation with all the electrons."}, "notes": ["A Bader charge is not an oxidation state: in a salt it's usually smaller, and in an alloy it also counts how the atoms share the space.", "Our own script averages the atoms' charges, and gives any maximum of the density on a bond between two like atoms of a non-metal or metalloid to those atoms.", "Electrons between the atoms, as in an electride, count as an atom's unless the density has a maximum there."], "structure": {"cell": {"a": 10.8, "b": 3.752, "c": 6.76, "beta": 126.65}, "sites": [["Ca", "4i", 0.4322, 0, 0.6784], ["Ru", "4i", 0.1994, 0, 0.0882], ["B", "4i", 0.2039, 0, 0.7781], ["C", "2a", 0, 0, 0]], "relaxed_in": "r²SCAN", "starting_structure": "a calculated one from the Alexandria database"}, "values": {"mean_charges_e": {"Ca": 1.42, "Ru": -0.27, "B": -0.59, "C": -1.12}, "mean_basin_volumes_Å3": {"Ca": 13.6, "Ru": 18.8, "B": 15.7, "C": 13.6}}, "ground_state": {"method": "r²SCAN", "program": "our DFT code", "energy_above_hull_meV_per_atom": 36, "magnetic_order": "none"}, "run_times": {"this_property": ["Our DFT code, r²SCAN single point with Bader charges (7 atoms, 882 k-points): 7 s on 16 vCPUs (AMD EPYC)."]}}